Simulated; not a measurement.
{"formula": "Rb2Ce(BO3)2", "space_group": "R-3m", "property": "orbital make-up of the electronic states", "method": {"name": "r²SCAN, with Löwdin's projections of the states", "program": "our DFT code", "known_error": "In our tests on 61 crystals, our DFT code and VASP agreed within 0.05 eV on a centre and 1 point on a share nine times in ten, but another choice of orbitals often changes a share by 10 to 60% of itself, and typically moves a centre by 0.1 eV, or by 0.3 for an early metal's d and 0.7 for a metal's p."}, "notes": ["Our DFT code projects the states on free atoms' orbitals, made orthogonal by Löwdin's method, and our own script averages over energy, so counts and shares are approximate.", "A shell's centre is the mean energy of the middle 80% of its filled states, over all its element's atoms, and its marks are the means around their 10% and 90% points. Its count includes its share of the bonds, so a formally empty shell has one too.", "What a shell has below the lowest energy that is counted, as in the 2s bands of N, O and F, is left out, so its count can be short.", "Energies are from the valence-band top, and states are counted down to −12 eV, or −17 for Rb 4p. A shell may have gaps between its marks, so its centre is a mean and needn't be a level. Weight in a distant band can pull a mark far out, and the centre too.", "The shares of the highest filled and the lowest empty state are means over any states that are degenerate with them. Those within 0.3 eV can differ, since a flatter band nearby can outweigh that state.", "The rest of the states lies in shells that aren't named, such as most elements' outer s, or in no orbital, as between the atoms. Most metals' empty p shells aren't projected on, so their neighbours' counts and shares take in part of that weight.", "The d shell of Ce is wide enough to take in part of the neighbours' states, so its weight in the filled states can be too high.", "These states are calculated without spin–orbit coupling, which would split Ce 4f and Rb 4p.", "The remaining notes are on the crystal's structure and ground state.", "The gap in r²SCAN is typically 20 to 30% too narrow, by our tests."], "values": {"filled_shells": {"Rb 4p": {"electrons_per_atom": 6.0, "centre_eV": -9.33, "lower_mark_eV": -9.6, "upper_mark_eV": -9.0}, "Ce 5d": {"electrons_per_atom": 1.5, "centre_eV": -3.52, "lower_mark_eV": -6.3, "upper_mark_eV": -1.4}, "Ce 4f": {"electrons_per_atom": 0.9, "centre_eV": -1.83, "lower_mark_eV": -4.3, "upper_mark_eV": -0.7}, "B 2p": {"electrons_per_atom": 1.0, "centre_eV": -4.11, "lower_mark_eV": -5.2, "upper_mark_eV": -3.4}, "O 2p": {"electrons_per_atom": 4.9, "centre_eV": -2.54, "lower_mark_eV": -5.3, "upper_mark_eV": -0.8}}, "shares_within_0.3_eV_of_the_valence_band_top_percent": {"O 2p": 98, "Ce 4f": 1, "the rest": 1}, "shares_within_0.3_eV_of_the_conduction_band_bottom_percent": {"Ce 4f": 97, "O 2p": 3}, "shares_of_the_highest_filled_state_percent": {"O 2p": 100}, "shares_of_the_lowest_empty_state_percent": {"Ce 4f": 99, "B 2p": 1}}, "structure": {"cell": {"a": 5.534, "c": 18.742}, "sites": [["Rb", "6c", 0, 0, 0.2091], ["Ce", "3a", 0, 0, 0], ["B", "6c", 0, 0, 0.4041], ["O", "18h", 0.144, 0.856, 0.5954]], "relaxed_in": "r²SCAN", "starting_structure": "a calculated one from the Alexandria database"}, "ground_state": {"method": "r²SCAN", "program": "our DFT code", "energy_above_hull_meV_per_atom": 19, "magnetic_order": "none"}, "notes_on_the_results": {"notes": ["The highest energy at which Rb 4p holds most of the states is −8.89 eV, and the next band begins 2.50 eV above that."]}, "run_times": {"this_property": ["Our DFT code, r²SCAN single point with density of states (11 atoms, 6×6×6 k-mesh, 12×12×12 k-mesh for the density of states): 28 s on 16 vCPUs (Intel Xeon)."]}}